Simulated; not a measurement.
{"formula": "HfZr3", "space_group": "Pmmn", "property": "plasma frequency and Fermi velocity", "method": {"name": "r²SCAN", "program": "The DFT code and BoltzTraP2 26.3.1", "known_error": "In our tests on 28 metals, its plasma frequencies missed the measured ones by 13% in the median and were mostly too high, most of all in the magnets Fe and FeSn, at 1.7 and 2.6 times the measured."}, "notes": ["BoltzTraP2 interpolated the bands from 1280 irreducible k-points. The sums over the Fermi surface are at 300 K, without spin–orbit coupling. The plasma frequency is Drude's, unscreened. All electrons are taken to have one mean free path λ, which isn't calculated. Correlations that make electrons heavier are left out."], "structure": {"origin_choice": 2, "cell": {"a": 5.12, "b": 6.47, "c": 5.604}, "sites": [["Hf", "2a", 0.25, 0.25, 0.1695], ["Zr", "2b", 0.25, 0.75, 0.1622], ["Zr", "4e", 0.25, -0.0002, 0.6673]], "relaxed_in": "r²SCAN", "starting_structure": "a calculated one from the Open Quantum Materials Database"}, "values": {"plasma_frequency_eV": 3.79, "rms_fermi_velocity_1e5_m_per_s": 4.3, "resistivity_times_mean_free_path_1e-16_ohm_m2": 15.9, "lowest_plasma_frequency_eV": 3.67, "highest_plasma_frequency_eV": 4.01, "resistivity_times_mean_free_path_along_best_axis_1e-16_ohm_m2": 13.0, "resistivity_times_mean_free_path_along_worst_axis_1e-16_ohm_m2": 18.2}, "ground_state": {"method": "r²SCAN", "program": "dft", "energy_above_hull_meV_per_atom": 33, "magnetic_order": "none"}, "notes_on_the_results": {"notes": ["The plasma frequency is 4.01 eV along a, 3.68 along b and 3.67 along c, with a root mean square of 3.79. On their own k-mesh, these sums have 0.69 states per eV and atom at the Fermi level.", "The resistivity times λ is 13.0 × 10⁻¹⁶ Ω m² along a, 17.4 along b and 18.2 along c, with a harmonic mean of 15.9."]}, "run_times": {"this_property": ["r²SCAN single point with band energies (8 atoms, 240 k-points, bands at 84 k-points): 25 s on 4 vCPUs (Intel Xeon).", "r²SCAN single point with band energies, 6 runs (8 atoms, 240 k-points): from 9 s (bands at 198 k-points) to 35 s (bands at 1,280 k-points) on 16 vCPUs, summing to 1.8 min.", "BoltzTraP2, band interpolation and Boltzmann transport, 4 runs (8 atoms): from 3 s (10 bands, 84 irreducible k-points) to 10 s (11 bands, 1,280 irreducible k-points) on 4 vCPUs (AMD EPYC), summing to 23 s.", "Together these used 32 vCPU-minutes."]}}